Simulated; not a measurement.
{"formula": "NaCaSiO3(OH)", "space_group": "P2_1", "property": "point defect", "of": {"defect": "La on Ca's site"}, "method": {"name": "DD-RSH-CAM supercell at one k-point, with the atoms held where r²SCAN left them after a search in PBEsol, and corrected for its size", "program": "VASP 6.6.1, with our DFT code for the band gap and the permittivities, and pydefect 0.10.1 for the correction", "known_error": "Seventeen donors' levels were 0.19 eV from measured ones on average, but the six deeper than 0.1 eV were 0.4 off and the worst 1.7."}, "notes": ["Charges from +1 to −1 were calculated, in a supercell of 96 atoms whose images lie 9.8 Å apart. There, at one mean-value k-point, away from Γ, VASP relaxed eleven defect structures with PBEsol, and then, with r²SCAN, the best at each charge that the defect held. A relaxation stops, often at its first step in the second functional, once it is predicted to gain under 4 meV more in the first or 8 meV in the second, and that gain is counted. One that runs out of steps may have up to 50 meV left. The size correction (after Kumagai and Oba) uses a static permittivity of 6.8 to 12.1 by axis.", "VASP then ran DD-RSH-CAM on three of the defect's structures and on the perfect cell, with the atoms held. Those are the states that were stable in r²SCAN or might become so, with any other spin that lay lowest in PBEsol but that neither of the two could hold, and the hybrid hasn't tested any other charge. The valence-band top is the perfect cell's highest level, moved by r²SCAN's step from its k-point to the true top, and the gap of 8.8 eV is DD-RSH-CAM's by our DFT code. DD-RSH-CAM's share of exact exchange falls from 100% at short range to 38% at long range, which is the inverse of the crystal's electronic permittivity, and is half way between at 0.3 Å.", "This La has its usual valence at a charge of +1, so at −1 the last electrons may be trapped on the host's atoms beside it. Only the nearest neighbours are listed, so longer bonds may be left out.", "In our tests on nine oxides of Zn, Cd or main-group metals, DD-RSH-CAM's gap was always wider than the measured one, by 0.7 eV on average. So this gap may be too wide, and levels may lie nearer one edge or both than is given.", "The remaining notes are on the crystal's structure and ground state.", "The gap in r²SCAN is typically 20 to 30% too narrow, by our tests."], "caution": "Some of these results are doubtful; see the notes after them.", "values": {"host_band_gap_eV": 8.77, "stable_charges": null, "transition_levels": [{"charges": "+1/-1", "above_valence_band_eV": null, "below_conduction_band_eV": null}]}, "structure": {"cell": {"a": 5.4, "b": 7.033, "c": 5.453, "beta": 116.46}, "sites": [["Na", "2a", 0.1376, 0, 0.2572], ["Ca", "2a", 0.504, 0.2516, -0.007], ["H", "2a", 0.4603, 0.268, 0.4639], ["Si", "2a", 0.1566, 0.5116, 0.3737], ["O", "2a", 0.1755, 0.0024, 0.802], ["O", "2a", 0.2651, 0.5047, 0.7032], ["O", "2a", 0.2885, 0.6928, 0.2884], ["O", "2a", 0.2888, 0.315, 0.2948]], "relaxed_in": "r²SCAN", "starting_structure": "a measured one from the Crystallography Open Database"}, "ground_state": {"method": "r²SCAN", "program": "our DFT code", "energy_above_hull_meV_per_atom": 0, "magnetic_order": "none"}, "notes_on_the_results": {"notes": ["The study in r²SCAN has these doubts. At a charge of 0 the electron settles on La, whose empty 4f levels r²SCAN puts too low, so that charge's energy and levels aren't settled. The hybrid ran only on its structures, so a level beside a charge of 0 isn't settled here either.", "As the Fermi level rises through the gap, the defect's charge seems to go from +1 to −1. (+1/−1) isn't settled: at a charge of 0, the study in r²SCAN, with self-interaction taken out, traps its electron, and the hybrid binds it less than that study does, and by under 0.6 eV if at all, on a structure from that study. Whatever that state's energy, the charges +1 and −1 cross 8.11 eV above the valence-band top and 0.66 eV below the conduction-band bottom, so the donor level is at least that deep. The charge of −1 may not be stable at all, since the state at a charge of 0 may lie lower.", "Counting from the valence-band top, the study from r²SCAN's energies, in HSE06's gap of 6.3 eV, has (+1/0) at 4.94 eV. That puts (+1/0) 1.35 eV below HSE06's conduction-band bottom. That study's energy at a charge of 0 isn't plain r²SCAN's, whose self-interaction tends to spread a carrier. The trapped electron's energy is taken from its orbital, as calculated in the same structure without that carrier. Not all of that study's levels are settled.", "At a charge of +1, it has 6 O at 2.37 to 2.53 Å and 2 H at 2.78 to 2.86 Å, where Ca had 6 O at 2.31 to 2.44 Å and 2 H at 2.68 to 2.79 Å. At a charge of −1, it has 6 O at 2.31 to 2.61 Å and 2 H at 2.84 Å, where Ca had 6 O at 2.31 to 2.44 Å and 2 H at 2.68 to 2.79 Å, and lies 0.3 Å off the site, and one O atom has moved 0.9 Å off its site.", "At a charge of −1, DD-RSH-CAM leaves a force of 1.9 eV/Å, net of any in the perfect cell, on an atom, so that state might gain up to some tenths of an eV by relaxing. With self-interaction taken out, the study in r²SCAN traps an electron 1.35 eV from the conduction-band bottom, at a charge of 0. Methods can differ by half an eV or more on such a carrier, even on one structure.", "Where La has a partly filled d or f shell, its levels are less sure, since its structures and spins come from semilocal functionals, and a hybrid too can misplace such a shell. At a charge of −1 the extra electrons spread widely from each of the search's usual starting structures that settled in PBEsol, whose conduction band lies too low. So four distorted starting structures were relaxed again at a k-point where that band lies 0.66 eV higher. The lowest structure that kept those electrons localised was relaxed in r²SCAN at the usual k-point, and kept them there too.", "These further numbers aren't settled. A state at a charge of 0 isn't counted, since a carrier is bound less than in r²SCAN with its self-interaction taken out. If it is counted, then by DD-RSH-CAM's own states, at +1, 0 and −1, the metastable (+1/0) lies 0.46 eV below the conduction-band bottom.", "No starting structure put a second electron into the first one's distortion, so a state with two may lie lower than any here, which would deepen its level or add one."]}, "run_times": {"this_property": ["Our DFT code, r²SCAN DFPT permittivity and Born charges with their ground state (16 atoms, 48 k-points, further k-points of its own for the field's response): 13 s on 16 vCPUs (AMD EPYC).", "Our DFT code, RPA@r²SCAN dielectric matrix at one q-point with its ground state (16 atoms, 4 k-points, 774 empty bands, 150 eV screening cutoff): 16 s on 16 vCPUs (AMD EPYC).", "Our DFT code, DD-RSH-CAM single point (16 atoms, 32 k-points): 59 s on 16 vCPUs (Intel Xeon).", "Our DFT code, DD-RSH-CAM's screened stand-in single point with band energies (16 atoms, 32 k-points, bands at 1 k-point): 60 s on 16 vCPUs (Intel Xeon).", "Our DFT code, r²SCAN single point (16 atoms, 48 k-points): 11 s on 4 vCPUs (Intel Xeon Platinum 8488C).", "Our DFT code, HSE06 single point with band energies (16 atoms, 32 k-points, bands at 1 k-point): 38 s on 16 vCPUs (AMD EPYC).", "Our DFT code, r²SCAN single point with band energies (16 atoms, 96 k-points, bands at 4 k-points): 22 s on 4 vCPUs (AMD EPYC).", "Our DFT code, r²SCAN DFPT Γ-point phonons, permittivity and Born charges with their ground state (16 atoms, 48 k-points, further k-points of its own for the field's response): 29 s on 16 vCPUs (AMD EPYC).", "pydefect, finite-size charge corrections, 17 runs: 2 to 4 s each on 4 vCPUs (AMD EPYC), summing to 46 s.", "Its runs, timed or not, include those on the perfect crystal, and the semilocal search for the defect's structures."]}}